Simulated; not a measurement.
{"property": "hyperfine couplings of a paramagnetic defect, as ESR and ENDOR would see them", "host": "wurtzite AlN", "formula": "AlN", "defect": "S on a site of N next to Zn on a site of Al", "symbol": "S_N–Zn_Al", "charge": 1, "spin_S": "1/2", "method": "Every coupling is calculated by DFT, and not measured, in the plane-wave PAW program VASP 6.6.1 (a patched build), with the tensors as in Szász, Hornos, Marsman and Gali (Phys. Rev. B 88, 075202). Each is under its method's name: the screened hybrid HSE06; DD-PBE0, an unscreened hybrid with a share of 1/ε∞ = 0.236 of exact exchange (with ε∞ from r²SCAN in our DFT code); the meta-GGA r²SCAN; or the GGA PBEsol. With less exact exchange a trapped carrier tends to spread further. The cell has 160 sites, on r²SCAN's lattice from our DFT code, with the Γ point alone, a cutoff of 400 eV and the PAW files Al_GW, N, S_GW and Zn_GW. The starting structure and the spin came from an earlier search over sites, shapes and spins, in r²SCAN and HSE06 in our DFT code. HSE06 relaxed it at that spin, aiming at forces under 0.05 eV/Å. Each method was then made self-consistent at that one structure and spin, from HSE06's orbitals. To show the one k-point's error, which is probably smaller in the hybrids, PBEsol was also run on a 2×2×2 Monkhorst–Pack mesh. The contact term includes VASP's perturbative term for the core's polarisation at N, which VASP finds with a GGA's potential in every method. It leaves out the frozen core's polarisation at Al, S and Zn. The calculation is scalar-relativistic, with no spin–orbit coupling, and so has no g shift and no orbital term. It has no vibrations either. Nuclear spins, moments and abundances are from EasySpin's table, after Stone (IAEA INDC(NDS)-0658 and 0650). For Zn the quadrupole moment is from Stone's later table (INDC(NDS)-0833).", "lab_check": "For nuclei other than transition-metal guests' own, the method passed its check against 73 measured couplings of 45 centres: HSE06's median error in a coupling's size was 7%, with 65 within 30%. DD-PBE0's was 7%, r²SCAN's 10% and PBEsol's 19%. HSE06's median error in 16 measured quadrupole couplings' sizes was 8%, and 58 of 71 centres had the point group of their source's model. Signs weren't checked, and many of the measured values were read from abstracts or from others' tables. Another 8 measured centres have no finished calculation.", "known_error": "In tests in HSE06 on a few centres, the largest coupling of the atom with the most spin changed by up to 7% in a cell twice as large (5 centres, in SiC, AlN, Si₃N₄ and HfO₂), by up to 3% with a higher cutoff and finer grids (9 centres), and by under 1% when relaxed further (10). In the first two of those tests, weaker couplings changed by up to 11% and 6%. All of those were at the Γ point. For five more centres in smaller cells of InGaZnO₄, In₂O₃ and ZnO, three of them at a mean-value point, the higher cutoff and finer grids changed none by over 4%. In narrower gaps the spin reaches further, and the errors are larger: for Se⁺ in Si, in PBEsol, 512 sites on a mesh changed the nearest Si's coupling by about 20%, and a weaker one by over a factor of two. Each PAW file was tested on a few small radicals or free ions, against all-electron X2C in PySCF in the same functional, with the coupling's operator by our own code. Each isotope below has VASP's error in a for the worst test with s-like spin, and for the worst with pure p or d spin, whose a comes from polarisation alone, where there was such a test. Those errors are percentages of the all-electron HSE06 value, and a positive one lies on the side away from zero. With p or d spin, much of r²SCAN's and PBEsol's difference from HSE06 in a is this error in the core's treatment, so b and the atoms' spins compare the functionals more fairly. The field gradients weren't tested in that way. Quadrupole couplings of B, Zn, Ga, Ge and In may be somewhat off. Searching 61 defects again, with three times the random moves, found a lower state at 7 of their 183 stable charges (4%).", "definitions": "Couplings are for H = S·A·I, with the state's whole spin S, and include the sign of the isotope's magnetic moment. The isotropic part a is the contact term. The axial part b is half of the dipolar principal value of largest size, so an axial tensor has a + 2b along its axis and a − b across it. At g = 2, 28.0 MHz splits a line by 1 mT. Vzz is the electric field gradient's principal value of largest size, and η is |Vxx − Vyy|/|Vzz|. In the methods other than HSE06, b and Vzz are from the principal values whose axes lie nearest to HSE06's. An atom's spin is the net spin, in electrons, of all the space that is nearer to it than to any other atom, so a vacancy's is shared among its neighbours. The parts by angular momentum are those within its PAW sphere, which misses much of a diffuse orbital and can take in some of a neighbour's. Places are in Å from the defect's middle. They and the axes are in the Cartesian frame of the primitive cell below. A small v is a vacancy.", "notes": ["The a of Zn is rough here, as it leaves out the core's polarisation. VASP's term for that is 12% of it in PBEsol.", "The quadrupole coupling of Al may be somewhat too small, through its PAW file."], "structure_in_HSE06": {"in_words": "One S lies on a 4-fold site of N, with 3 Al at 2.19 to 2.27 Å and 1 Zn at 2.23 Å. One Zn lies 0.37 Å from a 4-fold site of Al, with 3 N at 1.91 to 2.14 Å and 1 S at 2.23 Å. Those two atoms are 2.23 Å apart.", "atoms_as_element_x_y_z_spin": ["S -0.93 -0.54 -0.29 0.05", "Zn 0.93 0.54 0.29 0.05", "N 2.32 -0.62 -0.32 0.05", "N 0.62 2.33 -0.32 0.05", "N 0.61 0.36 2.40 0.59", "Al -2.73 0.50 0.40 0.00", "Al -0.94 -2.63 0.40 0.00", "Al -0.93 -0.54 -2.55 0.00"]}, "spin_on_all_atoms_by_element": {"HSE06": {"Al": 0.0, "N": 0.9, "S": 0.04, "Zn": 0.05}, "DD-PBE0": {"Al": 0.0, "N": 0.9, "S": 0.04, "Zn": 0.05}, "r²SCAN": {"Al": 0.0, "N": 0.91, "S": 0.04, "Zn": 0.05}, "PBEsol": {"Al": 0.03, "N": 0.88, "S": 0.04, "Zn": 0.05}, "PBEsol on the mesh": {"Al": 0.03, "N": 0.87, "S": 0.04, "Zn": 0.06}}, "isotopes": {"⁶⁷Zn": {"I": "5/2", "γ/2π_MHz/T": 2.669, "Q_barn": 0.122, "natural_abundance_percent": 4.1, "tests_on_radicals": {"with s-like spin": {"all_electron_a_in_HSE06_MHz": 577, "VASP's_error_percent": {"HSE06": -2, "r²SCAN": -1, "PBEsol": 0}}, "VASP's_error_in_b_in_HSE06_percent": 3}}, "³³S": {"I": "3/2", "γ/2π_MHz/T": 3.272, "Q_barn": -0.0678, "natural_abundance_percent": 0.76, "tests_on_radicals": {"with s-like spin": {"all_electron_a_in_HSE06_MHz": 230, "VASP's_error_percent": {"HSE06": 1, "r²SCAN": -3, "PBEsol": 3}}, "with pure p spin": {"all_electron_a_in_HSE06_MHz": 34.3, "VASP's_error_percent": {"HSE06": -1, "r²SCAN": -18, "PBEsol": 18}}, "VASP's_error_in_b_in_HSE06_percent": 0}}, "¹⁴N": {"I": "1", "γ/2π_MHz/T": 3.078, "Q_barn": 0.02044, "natural_abundance_percent": 99.632, "tests_on_radicals": {"with s-like spin": {"all_electron_a_in_HSE06_MHz": 127, "VASP's_error_percent": {"HSE06": 2, "r²SCAN": 13, "PBEsol": 5}}, "with pure p spin": {"all_electron_a_in_HSE06_MHz": 26.2, "VASP's_error_percent": {"HSE06": 6, "r²SCAN": 67, "PBEsol": 22}}, "VASP's_error_in_b_in_HSE06_percent": 3}}, "²⁷Al": {"I": "5/2", "γ/2π_MHz/T": 11.103, "Q_barn": 0.1466, "natural_abundance_percent": 100.0, "tests_on_radicals": {"with s-like spin": {"all_electron_a_in_HSE06_MHz": 640, "VASP's_error_percent": {"HSE06": -1, "r²SCAN": -5, "PBEsol": 0}}, "with pure p spin": {"all_electron_a_in_HSE06_MHz": -118, "VASP's_error_percent": {"HSE06": 4, "r²SCAN": 11, "PBEsol": -4}}, "VASP's_error_in_b_in_HSE06_percent": 0}}}, "about_the_shells": "No symmetry was imposed on the runs. The approximate point group has those of the crystal's operations that keep the nearby atoms within 0.07 Å (0.2 Å in a flexible network, if its bonds match), and the main spins and their couplings within 15%, in HSE06 or on a mesh if one was run. Spins and tensors are averaged over it, since the supercell and its k-point often have less symmetry than the defect. Where they split like nuclei by more than that, the group found is too low. A shell is the nuclei of one element that lie about as far from the defect's middle and whose principal values match within about 5% of the largest, by symmetry or by chance. Its values are their mean, and its place, neighbours and axis are those of one of them. Only the defect's own atoms, those with the most spin and the most strongly coupled are given, and none that lies nearly as close to the defect's image in the next cell. The values are for one frozen structure, whose spin can be gathered on fewer atoms than ESR finds. A real centre that hops or tunnels between like distortions shows their average, and one on another of the host's sites may differ.", "approximate_point_group": "Cs", "shells": [{"nucleus": "⁶⁷Zn", "count": 1, "role": "the defect's own", "place_Å": "0.93 0.54 0.29", "from_the_nearest_atom_with_the_most_spin_Å": 2.14, "neighbours": "3 N at 1.91 to 2.14 Å and 1 S at 2.23 Å", "spin_on_each_atom": {"HSE06": 0.05, "DD-PBE0": 0.05, "r²SCAN": 0.054, "PBEsol": 0.054, "PBEsol on the mesh": 0.059}, "spin_in_its_sphere_in_HSE06": {"s": -0.011, "p": 0.023, "d": 0.041}, "isotropic_a_MHz": {"HSE06": -51.4, "DD-PBE0": -51.3, "r²SCAN": -45.7, "PBEsol": -20.0, "PBEsol on the mesh": -22.0}, "axial_b_MHz": {"HSE06": 9.22, "DD-PBE0": 9.29, "r²SCAN": 8.93, "PBEsol": 7.59, "PBEsol on the mesh": 8.15}, "principal_values_in_HSE06_MHz": [-62.8, -58.5, -33.0], "axis_of_b_in_HSE06": "-0.13 -0.07 0.99", "quadrupole_coupling_eQVzz/h_MHz": {"HSE06": -36.6, "DD-PBE0": -36.6, "r²SCAN": -33.2, "PBEsol": -30.4, "PBEsol on the mesh": -30.9}, "η_in_HSE06": 0.95}, {"nucleus": "³³S", "count": 1, "role": "the defect's own", "place_Å": "-0.93 -0.54 -0.29", "from_the_nearest_atom_with_the_most_spin_Å": 3.22, "neighbours": "3 Al at 2.19 to 2.27 Å and 1 Zn at 2.23 Å", "spin_on_each_atom": {"HSE06": 0.045, "DD-PBE0": 0.045, "r²SCAN": 0.037, "PBEsol": 0.038, "PBEsol on the mesh": 0.039}, "spin_in_its_sphere_in_HSE06": {"s": 0.001, "p": 0.033}, "isotropic_a_MHz": {"HSE06": 3.05, "DD-PBE0": 2.72, "r²SCAN": 2.75, "PBEsol": 1.17, "PBEsol on the mesh": 1.04}, "axial_b_MHz": {"HSE06": 5.55, "DD-PBE0": 5.52, "r²SCAN": 4.54, "PBEsol": 4.56, "PBEsol on the mesh": 4.59}, "principal_values_in_HSE06_MHz": [14.2, -2.55, -2.45], "axis_of_b_in_HSE06": "0.52 0.30 0.80", "quadrupole_coupling_eQVzz/h_MHz": {"HSE06": -3.81, "DD-PBE0": -3.79, "r²SCAN": -3.26, "PBEsol": -3.52, "PBEsol on the mesh": -3.23}, "η_in_HSE06": 0.08}, {"nucleus": "¹⁴N", "count": 1, "role": "the one with the most spin in HSE06", "place_Å": "0.61 0.36 2.40", "neighbours": "3 Al at 1.91 Å and 1 Zn at 2.14 Å", "spin_on_each_atom": {"HSE06": 0.593, "DD-PBE0": 0.59, "r²SCAN": 0.487, "PBEsol": 0.359, "PBEsol on the mesh": 0.39}, "spin_in_its_sphere_in_HSE06": {"s": 0.014, "p": 0.396}, "isotropic_a_MHz": {"HSE06": 16.5, "DD-PBE0": 15.9, "r²SCAN": 29.0, "PBEsol": 9.25, "PBEsol on the mesh": 10.3}, "core's_part_of_a_in_HSE06_MHz": -28.6, "axial_b_MHz": {"HSE06": 28.6, "DD-PBE0": 28.5, "r²SCAN": 24.1, "PBEsol": 17.1, "PBEsol on the mesh": 18.6}, "principal_values_in_HSE06_MHz": [73.8, -12.1, -12.1], "axis_of_b_in_HSE06": "0.07 0.04 1.00", "quadrupole_coupling_eQVzz/h_MHz": {"HSE06": 5.26, "DD-PBE0": 5.24, "r²SCAN": 4.41, "PBEsol": 3.4, "PBEsol on the mesh": 3.65}, "η_in_HSE06": 0.02}, {"nucleus": "²⁷Al", "count": 2, "place_Å": "0.61 2.22 2.80", "from_the_nearest_atom_with_the_most_spin_Å": 1.91, "neighbours": "4 N at 1.87 to 1.91 Å", "spin_on_each_atom": {"HSE06": -0.003, "DD-PBE0": -0.003, "r²SCAN": -0.003, "PBEsol": 0.0, "PBEsol on the mesh": 0.0}, "spin_in_its_sphere_in_HSE06": {"s": -0.003, "p": -0.004, "d": 0.004}, "isotropic_a_MHz": {"HSE06": -24.7, "DD-PBE0": -24.5, "r²SCAN": -20.8, "PBEsol": -14.5, "PBEsol on the mesh": -15.3}, "axial_b_MHz": {"HSE06": 1.15, "DD-PBE0": 1.14, "r²SCAN": 0.75, "PBEsol": 0.58, "PBEsol on the mesh": 0.67}, "principal_values_in_HSE06_MHz": [-26.3, -25.5, -22.4], "axis_of_b_in_HSE06": "-0.03 0.97 0.25", "quadrupole_coupling_eQVzz/h_MHz": {"HSE06": 5.5, "DD-PBE0": 5.49, "r²SCAN": 4.79, "PBEsol": 4.37, "PBEsol on the mesh": 4.5}, "η_in_HSE06": 0.35}, {"nucleus": "²⁷Al", "count": 1, "place_Å": "-1.00 -0.58 2.80", "from_the_nearest_atom_with_the_most_spin_Å": 1.91, "neighbours": "4 N at 1.89 to 1.91 Å", "spin_on_each_atom": {"HSE06": -0.004, "DD-PBE0": -0.004, "r²SCAN": -0.004, "PBEsol": 0.0, "PBEsol on the mesh": -0.001}, "spin_in_its_sphere_in_HSE06": {"s": -0.002, "p": -0.005, "d": 0.002}, "isotropic_a_MHz": {"HSE06": -21.9, "DD-PBE0": -21.8, "r²SCAN": -19.1, "PBEsol": -12.7, "PBEsol on the mesh": -13.8}, "axial_b_MHz": {"HSE06": 0.63, "DD-PBE0": 0.63, "r²SCAN": 0.42, "PBEsol": 0.4, "PBEsol on the mesh": 0.44}, "principal_values_in_HSE06_MHz": [-22.8, -22.3, -20.7], "axis_of_b_in_HSE06": "0.86 0.50 -0.10", "quadrupole_coupling_eQVzz/h_MHz": {"HSE06": 3.55, "DD-PBE0": 3.54, "r²SCAN": 3.04, "PBEsol": 2.71, "PBEsol on the mesh": 2.78}, "η_in_HSE06": 0.32}, {"nucleus": "¹⁴N", "count": 2, "place_Å": "0.61 2.15 4.69", "from_the_nearest_atom_with_the_most_spin_Å": 2.91, "neighbours": "4 Al at 1.89 to 1.90 Å", "spin_on_each_atom": {"HSE06": 0.053, "DD-PBE0": 0.053, "r²SCAN": 0.054, "PBEsol": 0.051, "PBEsol on the mesh": 0.054}, "spin_in_its_sphere_in_HSE06": {"s": 0.002, "p": 0.039}, "isotropic_a_MHz": {"HSE06": 2.74, "DD-PBE0": 2.66, "r²SCAN": 3.62, "PBEsol": 1.59, "PBEsol on the mesh": 1.47}, "core's_part_of_a_in_HSE06_MHz": -2.87, "axial_b_MHz": {"HSE06": 2.98, "DD-PBE0": 2.97, "r²SCAN": 2.98, "PBEsol": 2.66, "PBEsol on the mesh": 2.8}, "principal_values_in_HSE06_MHz": [8.7, -0.26, -0.22], "axis_of_b_in_HSE06": "-0.01 0.54 0.84", "quadrupole_coupling_eQVzz/h_MHz": {"HSE06": 0.34, "DD-PBE0": 0.34, "r²SCAN": 0.31, "PBEsol": 0.29, "PBEsol on the mesh": 0.29}, "η_in_HSE06": 0.17}, {"nucleus": "²⁷Al", "count": 1, "place_Å": "0.60 0.35 5.27", "from_the_nearest_atom_with_the_most_spin_Å": 2.87, "neighbours": "4 N at 1.89 Å", "spin_on_each_atom": {"HSE06": -0.003, "DD-PBE0": -0.003, "r²SCAN": -0.003, "PBEsol": -0.002, "PBEsol on the mesh": -0.001}, "spin_in_its_sphere_in_HSE06": {"s": 0.001, "p": -0.001, "d": -0.001}, "isotropic_a_MHz": {"HSE06": 6.83, "DD-PBE0": 6.9, "r²SCAN": 4.99, "PBEsol": 3.45, "PBEsol on the mesh": 5.12}, "axial_b_MHz": {"HSE06": 0.4, "DD-PBE0": 0.4, "r²SCAN": 0.36, "PBEsol": 0.32, "PBEsol on the mesh": 0.35}, "principal_values_in_HSE06_MHz": [7.63, 6.43, 6.42], "axis_of_b_in_HSE06": "-0.05 -0.03 1.00", "quadrupole_coupling_eQVzz/h_MHz": {"HSE06": 1.03, "DD-PBE0": 1.04, "r²SCAN": 1.19, "PBEsol": 1.3, "PBEsol on the mesh": 1.23}, "η_in_HSE06": 0.22}, {"nucleus": "¹⁴N", "count": 2, "place_Å": "0.62 2.33 -0.32", "from_the_nearest_atom_with_the_most_spin_Å": 3.36, "neighbours": "3 Al at 1.85 to 1.89 Å and 1 Zn at 1.91 Å", "spin_on_each_atom": {"HSE06": 0.051, "DD-PBE0": 0.051, "r²SCAN": 0.063, "PBEsol": 0.061, "PBEsol on the mesh": 0.065}, "spin_in_its_sphere_in_HSE06": {"s": 0.001, "p": 0.037}, "isotropic_a_MHz": {"HSE06": 1.1, "DD-PBE0": 1.01, "r²SCAN": 2.89, "PBEsol": 0.83, "PBEsol on the mesh": 0.94}, "core's_part_of_a_in_HSE06_MHz": -2.71, "axial_b_MHz": {"HSE06": 2.81, "DD-PBE0": 2.84, "r²SCAN": 3.41, "PBEsol": 3.15, "PBEsol on the mesh": 3.29}, "principal_values_in_HSE06_MHz": [6.73, -1.74, -1.69], "axis_of_b_in_HSE06": "-0.05 -0.47 0.88", "quadrupole_coupling_eQVzz/h_MHz": {"HSE06": 1.1, "DD-PBE0": 1.11, "r²SCAN": 1.15, "PBEsol": 1.07, "PBEsol on the mesh": 1.09}, "η_in_HSE06": 0.56}], "agreement_between_methods": {"about": "Each is against HSE06. The overlap is 1 − Σ|s − s′|/Σ(|s| + |s′|) over all atoms, and is 1 where their spins are the same. The counts and the mean are over the shells above that have a principal value of 5 MHz or more in HSE06, and the mean is of the changes' sizes, in the principal value whose axis lies nearest to that of HSE06's largest. DD-PBE0 has nearly HSE06's share of exact exchange in this host, so their agreement is little test.", "DD-PBE0": {"overlap_of_the_atoms'_spins": 1.0, "shells_with_the_same_sign_of_a": "8 of 8", "same_strongest_shell": true, "mean_change_in_the_largest_principal_value_percent": 1}, "r²SCAN": {"overlap_of_the_atoms'_spins": 0.89, "shells_with_the_same_sign_of_a": "8 of 8", "same_strongest_shell": true, "mean_change_in_the_largest_principal_value_percent": 17}, "PBEsol": {"overlap_of_the_atoms'_spins": 0.76, "shells_with_the_same_sign_of_a": "8 of 8", "same_strongest_shell": true, "mean_change_in_the_largest_principal_value_percent": 35}}, "host_crystal": {"space_group": "P6_3mc", "primitive_cell_Å": ["3.1071 0.0000 0.0000", "-1.5536 2.6908 0.0000", "0.0000 0.0000 4.9789"], "supercell_matrix": [[-4, 0, 0], [1, -2, 2], [2, 5, 0]], "nearest_image_Å": 12.4}, "run_times": ["a rough start in PBEsol or PBEsol+U, an HSE06 relaxation, and the couplings in HSE06 and then in the three other methods, and in PBEsol on a mesh, in VASP (160 atoms): 2,129 s on 16 vCPUs (AMD EPYC)."]}